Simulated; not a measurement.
{"formula": "Sc2TiMnSi2", "space_group": "P-4m2", "property": "Bader charges", "method": {"name": "r²SCAN, with Bader's analysis of the density", "program": "our DFT code", "known_error": "In our tests on over 100 crystals, our DFT code's and VASP's mean charges of an element differed by 0.01 e in the median, and by about 0.3 e at most, in perchlorates, where our DFT code's match a calculation with all the electrons."}, "notes": ["A Bader charge is not an oxidation state: in a salt it's usually smaller, and in an alloy it also counts how the atoms share the space.", "Our own script averages the atoms' charges, and gives any maximum of the density on a bond between two like atoms of a non-metal or metalloid to those atoms.", "Electrons between the atoms, as in an electride, count as an atom's unless the density has a maximum there.", "The remaining notes are on the crystal's structure and ground state.", "r²SCAN can give a metal moments that are too large, or that the real one lacks, and can choose the wrong order."], "structure": {"cell": {"a": 3.848, "c": 7.039}, "sites": [["Sc", "2g", 0, 0.5, 0.3454], ["Ti", "1a", 0, 0, 0], ["Mn", "1b", 0.5, 0.5, 0], ["Si", "2g", 0, 0.5, 0.7498]], "relaxed_in": "r²SCAN", "starting_structure": "a calculated one from the Open Quantum Materials Database"}, "values": {"mean_charges_e": {"Sc": 1.5, "Ti": 1.13, "Mn": -0.18, "Si": -1.98}, "mean_basin_volumes_Å3": {"Sc": 11.9, "Ti": 11.2, "Mn": 15.6, "Si": 26.8}}, "ground_state": {"method": "r²SCAN", "program": "our DFT code", "energy_above_hull_meV_per_atom": 1, "magnetic_order": "ferrimagnetic"}, "run_times": {"this_property": ["Our DFT code, r²SCAN single point with Bader charges (6 atoms, 810 k-points, spin-polarised): 71 s on 4 vCPUs (AMD EPYC)."]}}